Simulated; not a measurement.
{"formula": "RbMgZnBr5", "space_group": "C2/c", "property": "band gap", "method": {"name": "HSE06, without phonons or spin–orbit coupling, but for the values that name the coupling", "program": "dft"}, "notes": ["The change that spin–orbit coupling makes to the gap is from HSE06 made self-consistent with it."], "values": {"band_gap_eV": 4.73, "gap_type": "direct", "valence_top_at": "Γ", "conduction_bottom_at": "Γ", "least_direct_gap_eV": 4.73, "band_gap_with_spin_orbit_eV": 4.58, "least_direct_gap_with_spin_orbit_eV": 4.58}, "structure": {"cell": {"a": 9.122, "b": 12.068, "c": 9.57, "beta": 111.83}, "sites": [["Rb", "4e", 0, 0.3505, 0.25], ["Mg", "4a", 0, 0, 0], ["Zn", "4e", 0, 0.6882, 0.25], ["Br", "4e", 0, 0.073, 0.25], ["Br", "8f", 0.1153, 0.2027, 0.6075], ["Br", "8f", 0.1914, 0.4234, 0.9449]], "relaxed_in": "r²SCAN+rVV10", "starting_structure": "a calculated one from the Alexandria database"}, "ground_state": {"method": "r²SCAN+rVV10", "program": "dft", "energy_above_hull_meV_per_atom": 32, "band_gap_eV": 4.11, "magnetic_order": "none"}, "notes_on_the_results": {"on_the_method": {"known_error": "In our tests on ten ionic halides to which it gave 4 to 6 eV, HSE06 was 1.1 to 2.6 eV narrower than the measured band gap."}}, "run_times": {"this_property": ["HSE06 single point with band energies, 2 runs (16 atoms): 15 s (12 k-points, bands at 3 k-points) and 24 s (18 k-points, bands at 4 k-points) on 16 vCPUs (Intel Xeon).", "r²SCAN+SOC single point with band energies (16 atoms, 16 k-points, with a search for the band edges over many further k-points): 30 s on 16 vCPUs (Intel Xeon).", "HSE06+SOC single point (16 atoms, 12 k-points): 99 s on 16 vCPUs (Intel Xeon).", "r²SCAN single point (16 atoms, 3×3×3 k-mesh): 14 s on 4 vCPUs (Intel Xeon).", "r²SCAN single point (16 atoms, 84 k-points): 13 s on 16 vCPUs (Intel Xeon).", "r²SCAN single point with band energies (16 atoms, 3×3×3 k-mesh, bands at 55 k-points): 21 s on 16 vCPUs (Intel Xeon).", "r²SCAN single point with band energies (16 atoms, 3×3×3 k-mesh, bands at 5 k-points): 16 s on 4 vCPUs (Intel Xeon).", "Together these used 56 vCPU-minutes."]}}